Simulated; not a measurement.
{"formula": "La3Mn2N5", "space_group": "Immm", "property": "altermagnetism and spin splitting", "method": {"name": "r²SCAN", "program": "dft", "known_error": "Its classing of a given order agreed with a second analysis for all 137 antiferromagnets in our tests, so it is as sure as the calculated order and structure."}, "notes": ["The remaining notes are on the crystal's structure and ground state.", "r²SCAN can give a metal moments that are too large, or that the real one lacks, and can choose the wrong order."], "caution": "The crystal's structure or ground state is in some doubt; see the notes after the results.", "structure": {"cell": {"a": 3.563, "b": 3.935, "c": 20.834}, "sites": [["La", "2a", 0, 0, 0], ["La", "4i", 0, 0, 0.187], ["Mn", "4i", 0, 0, 0.4044], ["N", "2c", 0.5, 0.5, 0], ["N", "4i", 0, 0, 0.3088], ["N", "4j", 0.5, 0, 0.0966]], "relaxed_in": "r²SCAN", "starting_structure": "a calculated one, made by putting other elements into a structure from the Materials Project or the Crystallography Open Database and relaxing it with the learned potential PET-OMat"}, "values": {"is_altermagnet": false, "largest_spin_moment_within_a_sphere_μB": 2.9}, "ground_state": {"method": "r²SCAN", "program": "dft", "energy_above_hull_meV_per_atom": 36, "magnetic_order": "antiferromagnetic"}, "notes_on_the_results": {"notes": ["In the calculated order, spins are opposed in all of the Mn–Mn pairs at 3.56 Å and in all at 3.93 Å. The real crystal's pattern can be another.", "It isn't an altermagnet, since a translation takes one spin's atoms to the other's, which makes the two spins' bands the same at every k-point. None of the orders that were searched is one.", "The remaining notes are on the crystal's structure and ground state.", "The ground state's bands, in r²SCAN, touch or overlap only slightly, and that functional can close a real gap."]}}